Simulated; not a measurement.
{"formula": "CsErS2", "space_group": "R-3m", "property": "electric field gradients and quadrupole couplings", "method": {"name": "r²SCAN+rVV10", "program": "our DFT code", "known_error": "In our tests on 74 crystals, 83 quadrupole couplings of various elements lay typically 10% from the measured ones, and within 25% four times in five, though small ones can be far off."}, "notes": ["The gradients are for atoms at rest. Vzz is the tensor's principal value of largest size. A coupling is the size of eQVzz/h, for the isotope's tabulated quadrupole moment Q (Stone, IAEA, INDC(NDS)-0833, 2021).", "Any hyperfine field from the 4f moments of Er is left out.", "The remaining notes are on the crystal's structure and ground state.", "Er is calculated as trivalent, with its 4f electrons held in the core, so their moment and levels are left out. Its PAW file is pslibrary's, regenerated with an added f projector that was set by agreement with VASP.", "The gap in r²SCAN+rVV10 is usually too narrow, but the 4f levels that are left out, above all Pr's and Tb's, can really lie inside a wide gap, and make the real one narrower still."], "structure": {"cell": {"a": 4.014, "c": 24.019}, "sites": [["Cs", "3a", 0, 0, 0], ["Er", "3b", 0, 0, 0.5], ["S", "6c", 0, 0, 0.2272]], "relaxed_in": "r²SCAN+rVV10", "starting_structure": "a calculated one from the Materials Project"}, "values": {"sites": {"Cs": {"Vzz_1e21_V_per_m2": -18.8, "asymmetry": 0.0, "isotope": "133Cs", "quadrupole_coupling_size_MHz": 1.56, "highest_NQR_line_MHz": 0.335}, "Er": {"Vzz_1e21_V_per_m2": null}, "S": {"Vzz_1e21_V_per_m2": -0.33, "asymmetry": 0.0, "Vzz_axis": "along c", "isotope": "33S", "quadrupole_coupling_size_MHz": 0.547, "highest_NQR_line_MHz": 0.274}}}, "ground_state": {"method": "r²SCAN+rVV10", "program": "our DFT code", "energy_above_hull_meV_per_atom": 0, "magnetic_order_without_4f_moments": "none"}, "notes_on_the_results": {"notes": ["In 10²¹ V/m², Vzz comes out as +4.75 (asymmetry 0.00) at Er. That isn't given as a value, since the 4f electrons are frozen as a round shell, which leaves out their own gradient.", "By Löwdin's projections, S's p orbital along the axis of Vzz holds 1.59 electrons, and the two across it 1.60 each on average. These counts move charge from anions to cations, so they compare only between sites with like neighbours, and to about 0.03 electron. In our tests an imbalance of under 0.2 electron followed the gradient poorly."]}, "run_times": {"this_property": ["Our DFT code, r²SCAN+rVV10 single point with electric field gradients (4 atoms, 392 k-points): 9 s on 4 vCPUs (AMD EPYC).", "Our DFT code, r²SCAN+rVV10 single point (4 atoms, 392 k-points): 10 s on 4 vCPUs (AMD EPYC).", "Together these used 76 vCPU-seconds."]}}